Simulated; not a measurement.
{"formula": "AgRh2F11", "space_group": "I4/mcm", "property": "orbital make-up of the electronic states", "method": {"name": "r²SCAN, with Löwdin's projections of the states", "program": "our DFT code", "known_error": "In our tests on 61 crystals, our DFT code and VASP agreed within 0.05 eV on a centre and 1 point on a share nine times in ten, but another choice of orbitals often changes a share by 10 to 60% of itself, and typically moves a centre by 0.1 eV, or by 0.3 for an early metal's d and 0.7 for a metal's p."}, "notes": ["Our DFT code projects the states on free atoms' orbitals, made orthogonal by Löwdin's method, and our own script averages over energy, so counts and shares are approximate.", "A shell's centre is the mean energy of the middle 80% of its filled states, over all its element's atoms, and its marks are the means around their 10% and 90% points. Its count includes its share of the bonds, so a formally empty shell has one too.", "What a shell has below the lowest energy that is counted, as in the 2s bands of N, O and F, is left out, so its count can be short.", "Energies are from the Fermi level, and states are counted down to −12 eV. A shell may have gaps between its marks, so its centre is a mean and needn't be a level. Weight in a distant band can pull a mark far out, and the centre too.", "Densities of states are of both spins, and are converged to about 5%, except beside narrow peaks and in dips. Those at the Fermi level are averaged over about 0.1 eV, so beside a steep edge they take in its tail.", "The rest of the states lies in shells that aren't named, such as most elements' outer s, or in no orbital, as between the atoms. Most metals' empty p shells aren't projected on, so their neighbours' counts and shares take in part of that weight.", "The remaining notes are on the crystal's structure and ground state.", "Without a U, r²SCAN can turn an insulating oxide or halide with moments into a metal.", "r²SCAN can give a metal moments that are too large, or that the real one lacks, and can choose the wrong order."], "caution": "The crystal's structure or ground state is in some doubt; see the notes after the results.", "values": {"filled_shells": {"Ag 4d": {"electrons_per_atom": 9.7, "centre_eV": -0.89, "lower_mark_eV": -2.6, "upper_mark_eV": -0.5}, "Rh 4d": {"electrons_per_atom": 6.4, "centre_eV": -4.55, "lower_mark_eV": -7.1, "upper_mark_eV": -0.6}, "F 2p": {"electrons_per_atom": 5.5, "centre_eV": -3.64, "lower_mark_eV": -6.3, "upper_mark_eV": -1.7}}, "states_at_the_fermi_level_per_eV_per_atom": 0.52, "mean_states_per_eV_per_atom_in_ranges_from_the_fermi_level": {"−1.5 to 0 eV": 0.83, "−0.3 to 0 eV": 0.47, "0 to 0.3 eV": 0.51, "0 to 1.5 eV": 0.19}, "shares_at_the_fermi_level_percent": {"Rh 4d": 47, "F 2p": 40, "Ag 4d": 11, "the rest": 2}, "states_at_the_fermi_level_per_eV_per_atom_of_its_element": {"Ag 4d": 0.82, "Rh 4d": 1.7, "F 2p": 0.27}}, "structure": {"cell": {"a": 8.869, "c": 10.236}, "sites": [["Ag", "4a", 0, 0, 0.25], ["Rh", "8h", 0.1586, 0.6586, 0], ["F", "4d", 0, 0.5, 0], ["F", "8h", 0.3037, 0.8037, 0], ["F", "32m", 0.0552, 0.2344, 0.3708]], "relaxed_in": "r²SCAN", "starting_structure": "a calculated one from the Alexandria database"}, "ground_state": {"method": "r²SCAN", "program": "our DFT code", "energy_above_hull_meV_per_atom": 48, "magnetic_order": "ferromagnetic", "kind_of_order_is_decided_in_this_method": false}, "notes_on_the_results": {"notes": ["Within 1.5 eV of the Fermi level the density of states, per eV and atom and averaged over about 0.1 eV, is highest (1.57) at −0.65 eV. It stays above half of that from −1.18 to −0.48 eV. Unaveraged, it is under 0.002, as in a gap or a very light band, from about +0.48 to +1.63 eV.", "The remaining notes are on the crystal's structure and ground state.", "The crystal's relaxation began in space group Ibam with 28 atoms in the primitive cell, and ended within 0.03 Å of the higher symmetry of space group I4/mcm.", "The magnetic order is undecided, since the lowest states are too close to rank with confidence.", "The ground state leaves out spin–orbit coupling, which is strong on Rh, and can change or remove the moments, and with them the order and any gap."]}, "run_times": {"this_property": ["Our DFT code, r²SCAN single point with density of states (28 atoms, 6×6×6 k-mesh, 11×11×11 k-mesh for the density of states, spin-polarised): 3.0 min on 16 vCPUs (AMD EPYC)."]}}